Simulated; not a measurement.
{"formula": "Ba6Bi2PSe", "space_group": "P2_1/c", "property": "orbital make-up of the electronic states", "method": {"name": "r²SCAN+rVV10, with Löwdin's projections of the states", "program": "our DFT code", "known_error": "In our tests on 61 crystals, our DFT code and VASP agreed within 0.05 eV on a centre and 1 point on a share nine times in ten, but another choice of orbitals often changes a share by 10 to 60% of itself, and typically moves a centre by 0.1 eV, or by 0.3 for an early metal's d and 0.7 for a metal's p."}, "notes": ["Our DFT code projects the states on free atoms' orbitals, made orthogonal by Löwdin's method, and our own script averages over energy, so counts and shares are approximate.", "A shell's centre is the mean energy of the middle 80% of its filled states, over all its element's atoms, and its marks are the means around their 10% and 90% points. Its count includes its share of the bonds, so a formally empty shell has one too.", "Energies are from the Fermi level, and states are counted down to −17 eV. A shell may have gaps between its marks, so its centre is a mean and needn't be a level. Weight in a distant band can pull a mark far out, and the centre too.", "Densities of states are of both spins, and are converged to about 5%, except beside narrow peaks and in dips. Those at the Fermi level are averaged over about 0.1 eV, so beside a steep edge they take in its tail.", "The rest of the states lies in shells that aren't named, such as most elements' outer s, or in no orbital, as between the atoms. Most metals' empty p shells aren't projected on, so their neighbours' counts and shares take in part of that weight.", "The empty d shell of Ba is projected on for the shares, and not for the counts.", "The d shell of Ba is wide enough to take in part of the neighbours' states, so its weight at the Fermi level can be too high.", "These states are calculated without spin–orbit coupling, which would split Ba 5p, Bi 6p and Se 4p."], "caution": "The crystal's structure or ground state is in some doubt; see the notes after the results.", "structure": {"cell": {"a": 7.963, "b": 9.158, "c": 14.237, "beta": 123.79}, "sites": [["Ba", "4e", 0.1185, 0.046, 0.2458], ["Ba", "4e", 0.2337, 0.6962, 0.0622], ["Ba", "4e", 0.3838, 0.1839, 0.0637], ["Bi", "4e", 0.2943, 0.0971, 0.748], ["P", "2a", 0, 0, 0], ["Se", "2d", 0.5, 0, 0.5]], "relaxed_in": "r²SCAN+rVV10", "starting_structure": "a calculated one from the Alexandria database"}, "values": {"filled_shells": {"Ba 5p": {"electrons_per_atom": 6.0, "centre_eV": -14.47, "lower_mark_eV": -14.8, "upper_mark_eV": -14.1}, "Bi 6s": {"electrons_per_atom": 1.9, "centre_eV": -10.41, "lower_mark_eV": -10.7, "upper_mark_eV": -10.3}, "Bi 6p": {"electrons_per_atom": 4.9, "centre_eV": -1.89, "lower_mark_eV": -2.6, "upper_mark_eV": -1.5}, "P 3p": {"electrons_per_atom": 5.0, "centre_eV": -1.99, "lower_mark_eV": -3.1, "upper_mark_eV": -1.5}, "Se 4p": {"electrons_per_atom": 5.5, "centre_eV": -3.62, "lower_mark_eV": -3.8, "upper_mark_eV": -2.8}}, "states_at_the_fermi_level_per_eV_per_atom": 0.36, "mean_states_per_eV_per_atom_in_ranges_from_the_fermi_level": {"−1.5 to 0 eV": 0.16, "−0.3 to 0 eV": 0.31, "0 to 0.3 eV": 0.42, "0 to 1.5 eV": 0.86}, "shares_at_the_fermi_level_percent": {"Ba 5d": 71, "Bi 6p": 6, "P 3p": 1, "Se 4p": 1, "Bi 6s": 1, "the rest": 21}, "states_at_the_fermi_level_per_eV_per_atom_of_its_element": {"Ba 5d": 0.42, "Bi 6s": 0.014, "Bi 6p": 0.1, "P 3p": 0.052, "Se 4p": 0.032}}, "ground_state": {"method": "r²SCAN+rVV10", "program": "our DFT code", "energy_above_hull_meV_per_atom": 67, "magnetic_order": "ferromagnetic", "kind_of_order_is_decided_in_this_method": false}, "notes_on_the_results": {"notes": ["Within 1.5 eV of the Fermi level the density of states, per eV and atom and averaged over about 0.1 eV, is highest (1.32) at +0.55 eV. It stays above half of that from +0.33 to +1.23 eV. Unaveraged, it is under 0.002, as in a gap or a very light band, from about −1.38 to −0.68 eV.", "The remaining notes are on the crystal's structure and ground state.", "DFT often gives a metal weak moments that the real one lacks, so this one's may not be real."]}, "run_times": {"this_property": ["Our DFT code, r²SCAN+rVV10 single point with density of states, 2 runs (20 atoms, 60 k-points, 378-point k-mesh for the density of states, spin-polarised): 7.0 to 8.0 min each on 16 vCPUs (AMD EPYC).", "Of these, the runs added for the analysis of the shells (methods run: r²SCAN+rVV10) used 1.9 vCPU-hours.", "Of these, the runs added for the analysis of the Fermi level (methods run: r²SCAN+rVV10) used 2.1 vCPU-hours.", "A calculation may also rest on runs that weren't added for it."]}}